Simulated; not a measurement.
{"formula": "Ag3Hf2F14", "space_group": "P-1", "property": "surface energy and band edges", "of": {"face": "(0 0 1)", "termination": "half a plane of F, with AgF2 at 1.03 Å beneath it as cut"}, "method": {"name": "r²SCAN on a slab, with HSE06 for the band edges that are marked so", "program": "dft"}, "notes": ["The cut leaves half of one plane on each side, and a face that ends in a whole plane can have very different values.", "The slab is bare and stoichiometric. A learned potential (PET-OMat) chose its cut and starting positions, from which r²SCAN relaxed it, with its middle held.", "The values leave out spin–orbit coupling.", "The remaining notes are on the crystal's structure and ground state.", "r²SCAN can choose the wrong magnetic order, or give one to a crystal that really has none."], "caution": "Some of these results are doubtful; see the notes after them.", "structure": {"cell": {"a": 5.635, "b": 5.688, "c": 9.214, "alpha": 87.82, "beta": 88.52, "gamma": 71.94}, "sites": [["Ag", "1a", 0, 0, 0], ["Ag", "2i", 0.1835, 0.1924, 0.6077], ["Hf", "2i", 0.4052, 0.4063, 0.2138], ["F", "1b", 0, 0, 0.5], ["F", "1e", 0.5, 0.5, 0], ["F", "2i", 0.157, 0.2852, 0.1264], ["F", "2i", 0.1591, 0.5097, 0.3899], ["F", "2i", 0.1722, 0.7639, 0.1728], ["F", "2i", 0.31, 0.8965, 0.8573], ["F", "2i", 0.3582, 0.4214, 0.712], ["F", "2i", 0.4966, 0.8599, 0.6184]], "relaxed_in": "r²SCAN", "starting_structure": "a measured one from the Crystallography Open Database", "slab": {"atoms": 114, "thickness_A": 27.6, "surface_cell": {"a": 5.64, "b": 11.02, "gamma": 101.0}}}, "values": {"surface_energy_J_per_m2": null, "ionisation_energy_eV": null, "electron_affinity_eV": null}, "ground_state": {"method": "r²SCAN", "program": "dft", "energy_above_hull_meV_per_atom": 25, "magnetic_order": "antiferromagnetic"}, "notes_on_the_results": {"notes": ["The slab, or the cell that it's set against, may not have kept the crystal's state of spins and orbitals, since the slab has under a quarter of that cell's gap. So its figures are unreliable, and none is given as a value.", "The cut breaks 3.3 Ag–F (2.02 Å) bonds per nm², besides 13.1 Ag–F (2.62 to 2.68 Å) contacts, for the two new faces together.", "The remaining notes are on the crystal's structure and ground state.", "The crystal's relaxation began in space group C2/m with 19 atoms in the primitive cell, and didn't keep that symmetry.", "Without a U, the gap in r²SCAN of a compound with moments on an open d shell can be several times too narrow."], "on_the_method": {"known_error": "None applies, since it gives no value."}}, "run_times": {"this_property": ["The learned potential PET-OMat, first guess at the structure, which DFT may not use (38 atoms): 13 s on 4 vCPUs (AMD EPYC).", "The learned potential PET-OMat, screening and relaxations of candidate slabs, 5 runs: from 11 s (at most 96 atoms) to 15 min (at most 183 atoms, 11 faces) on 16 vCPUs (AMD EPYC), summing to 28 min.", "r²SCAN relaxation in a fixed cell, 10 runs (spin-polarised, cell with vacuum): from 2.2 min (76 atoms, 6 k-points, 7 steps) to 13 min (114 atoms, 28 k-points, 5 steps) on 16 vCPUs (AMD EPYC), summing to 71 min.", "r²SCAN relaxation in a fixed cell, 3 runs (spin-polarised, cell with vacuum): from 5.8 min (114 atoms, 12 k-points, 3 steps) to 22 min (190 atoms, 12 k-points, 7 steps) on 32 vCPUs, summing to 40 min.", "r²SCAN single point, 20 runs (spin-polarised): from 17 s (38 atoms, 24 k-points) to 15 min (114 atoms, 20 k-points, cell with vacuum) on 16 vCPUs (AMD EPYC), summing to 96 min.", "r²SCAN single point, 4 runs (spin-polarised, cell with vacuum): from 3.9 min (114 atoms, 50 k-points) to 23 min (190 atoms, 20 k-points) on 32 vCPUs, summing to 51 min.", "r²SCAN single point with band energies, 4 runs (spin-polarised): from 16 s (38 atoms, 16 k-points, bands at 1 k-point) to 18 min (190 atoms, 6 k-points, bands at 14 k-points, cell with vacuum) on 16 vCPUs (AMD EPYC), summing to 48 min.", "r²SCAN single point with band energies (190 atoms, 20 k-points, bands at 14 k-points, spin-polarised, cell with vacuum): 23 min on 32 vCPUs (AMD EPYC).", "HSE06 single point with band energies (38 atoms, 16 k-points, bands at 1 k-point, spin-polarised): 76 s on 32 vCPUs (AMD EPYC).", "HSE06 single point, 3 runs (spin-polarised, cell with vacuum): from 21 min (114 atoms, 4 k-points) to 39 min (76 atoms, 8 k-points) on 16 vCPUs (AMD EPYC), summing to 88 min.", "HSE06 single point (76 atoms, 8 k-points, spin-polarised, cell with vacuum): 12 min on 32 vCPUs (AMD EPYC).", "Together these used 156 vCPU-hours.", "These runs were for 5 cuts of its faces together."]}}